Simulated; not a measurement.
{"formula": "ZrTiSnO6", "space_group": "P4_2nm", "property": "dielectric response", "method": {"name": "r²SCAN perturbation theory, at 0 K", "program": "dft"}, "notes": ["The indices and the reflectance, at normal incidence, hold well below the gap and above the vibrations, and the polarisability is by Clausius and Mossotti's relation. A single permittivity is a mean over directions, and the single index and the reflectance follow from the mean electronic permittivity. The principal indices are listed lowest first, and the birefringence is their spread.", "Tensors have x along a and y in the plane of a and b, and a Born tensor is that of the atom at its site's listed position, with a row for each direction of the field. An element's sites are numbered in the structure's order.", "The listed frequencies are harmonic, at Γ and transverse, with each degenerate set given once. Stability away from Γ wasn't calculated.", "The static permittivity is for a cell that keeps its shape, so it leaves out any part from a piezoelectric strain.", "The values leave out spin–orbit coupling.", "The remaining notes are on the crystal's structure and ground state.", "The gap in r²SCAN is typically 20 to 30% too narrow, by our tests."], "caution": "Some of these results are doubtful; see the notes after them.", "structure": {"cell": {"a": 4.747, "c": 9.418}, "sites": [["Zr", "2a", 0, 0, 0], ["Ti", "2a", 0, 0, 0.3313], ["Sn", "2a", 0, 0, 0.6669], ["O", "4c", 0.1888, 0.1888, 0.4948], ["O", "4c", 0.1922, 0.1922, 0.1763], ["O", "4c", 0.2048, 0.2048, 0.8312]], "relaxed_in": "r²SCAN", "starting_structure": "a calculated one from the Alexandria database"}, "values": {"static_permittivity": 39.1, "electronic_permittivity": 5.07, "ionic_permittivity": 34.1, "refractive_index": 2.25, "principal_refractive_indices": [2.206, 2.206, 2.344], "birefringence": 0.138, "reflectance_below_the_gap": 0.148, "electronic_polarisability_Å3_per_formula_unit": 14.6, "static_permittivity_tensor": [[42.3, 0, 0], [0, 42.3, 0], [0, 0, 32.8]], "electronic_permittivity_tensor": [[4.86, 0, 0], [0, 4.86, 0], [0, 0, 5.49]], "born_charges_e": [{"site": "Zr", "mean": 5.86, "tensor": [[5.56, -0.68, 0], [-0.68, 5.56, 0], [0, 0, 6.47]]}, {"site": "Ti", "mean": 6.02, "tensor": [[5.74, -0.75, 0], [-0.75, 5.74, 0], [0, 0, 6.58]]}, {"site": "Sn", "mean": 4.68, "tensor": [[4.57, -0.49, 0], [-0.49, 4.57, 0], [0, 0, 4.91]]}, {"site": "O1", "mean": -2.78, "tensor": [[-2.71, -1.3, -0.45], [-1.3, -2.71, -0.45], [-0.42, -0.42, -2.92]]}, {"site": "O2", "mean": -2.73, "tensor": [[-2.36, -1.01, 0.23], [-1.01, -2.36, 0.23], [0.23, 0.23, -3.46]]}, {"site": "O3", "mean": -2.78, "tensor": [[-2.87, -1.55, 0.26], [-1.55, -2.87, 0.26], [0.34, 0.34, -2.6]]}], "infrared_active_frequencies_cm-1": [74, 108, 195, 224, 259, 266, 274, 286, 313, 328, 355, 381, 425, 457, 474, 502, 503, 538, 564, 598, 702, 736], "permittivity_that_each_adds": [3.12, 0.1, 12.9, 3.84, 2.67, 4.25, 0.0, 0.1, 4.81, 0.16, 0.0, 0.17, 0.23, 0.01, 0.97, 0.01, 0.35, 0.02, 0.41, 0.0, 0.0, 0.0], "other_optical_frequencies_cm-1": [129, 140, 201, 225, 256, 325, 327, 371, 404, 462, 540, 607, 673, 701, 780], "highest_polar_longitudinal_frequency_cm-1": 761}, "ground_state": {"method": "r²SCAN", "program": "dft", "energy_above_hull_meV_per_atom": 62, "magnetic_order": "none"}, "notes_on_the_results": {"notes": ["The k-mesh may be coarse for the vibrations. It wasn't refined further, since a small error in their forces would change the static permittivity by under 4%.", "Of the 34.1 that the ions add to the mean permittivity, 12.9 comes from the vibration at 195 cm⁻¹ (kinetic energy 56% O and 37% Zr), 4.81 from that at 313 cm⁻¹ (53% O and 35% Sn) and 4.25 from that at 266 cm⁻¹ (54% Zr, 20% O and 18% Sn). The lowest vibration that adds 0.1 or more is at 74 cm⁻¹ (73% Zr and 21% Ti), and adds 3.12. The polar vibrations' mean frequency, weighted by what each adds and taken over inverse squares, is 172 cm⁻¹.", "The lowest optical vibration's kinetic energy is 73% Zr and 21% Ti, and the highest one's 100% O."], "on_the_method": {"known_error": "In our tests against measurements, in r²SCAN, electronic permittivities over 5, in transition metals' compounds, were typically 16% too high (12 crystals), and static ones from 20 to 40 were 16% off (20, mostly measured at room temperature)."}}, "run_times": {"this_property": ["r²SCAN DFPT Γ-point phonons, permittivity and Born charges with their ground state (18 atoms, 64 k-points, further k-points of its own for the field's response): 75 s on 16 vCPUs (Intel Xeon)."]}}